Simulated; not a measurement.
{"material": "amorphous Al₇₀B₂₅Zr₅ oxynitride with 23% N", "nominal_atomic_percent": {"Al": 29.56, "B": 10.56, "N": 13.29, "O": 44.48, "Zr": 2.11}, "how_its_cells_were_made": "The learned potential PET-MAD-S 1.6 cooled 6 melts of about 98 atoms (starting temperature 3200 to 4000 K) at 89 to 110 K/ps, with its pressure corrected to DFT's, to 45% of their starting temperature, and then to 300 K in a few ps. VASP, in r²SCAN+rVV10 without spin, then relaxed each glass's atoms and volume at 0 K. Springs kept the hot anions from pairing. So fast a quench leaves more disorder than a real glass has, and the composition may really crystallise or unmix.", "cell": "Number 5 of 6. One cell's values scatter about the glass's.", "atoms_in_the_cell": {"Al": 29, "B": 10, "N": 13, "O": 43, "Zr": 2}, "structure": {"method": "A learned potential's quench, last relaxed in r²SCAN+rVV10 by our DFT code.", "cubic_cell_side_angstrom": 10.138, "positions_angstrom": {"Al": [[6.86, 1.47, 7.05], [1.31, 8.73, 3.29], [7.96, 2.54, 4.25], [9.83, 9.82, 0.45], [8.99, 4.96, 6.87], [6.05, 3.6, 2.34], [2.37, 5.74, 9.37], [6.24, 3.91, 8.03], [9.82, 1.8, 6.27], [8.0, 7.73, 8.49], [2.49, 8.47, 0.49], [6.42, 0.15, 2.91], [9.77, 7.81, 6.03], [1.83, 5.89, 2.1], [3.52, 2.2, 6.67], [6.75, 8.13, 5.43], [6.06, 4.87, 5.47], [6.67, 6.88, 2.96], [3.91, 3.35, 9.84], [5.17, 9.25, 7.89], [9.16, 2.1, 9.06], [2.33, 8.42, 7.7], [1.54, 3.46, 4.26], [8.81, 8.38, 3.18], [9.49, 5.48, 3.93], [3.26, 5.18, 6.5], [6.47, 1.4, 9.88], [1.33, 3.49, 7.91], [2.65, 0.91, 9.3]], "B": [[3.08, 7.05, 5.23], [5.57, 2.25, 4.84], [1.74, 1.0, 4.61], [0.12, 4.47, 0.12], [4.51, 5.08, 1.99], [5.18, 8.96, 1.41], [8.06, 1.74, 1.55], [10.03, 9.66, 7.96], [3.2, 2.73, 1.86], [8.17, 5.61, 9.61]], "N": [[0.65, 8.77, 7.14], [8.73, 1.18, 0.46], [6.24, 3.43, 4.23], [0.66, 1.86, 4.76], [4.31, 3.64, 1.67], [5.93, 5.41, 2.05], [1.31, 5.08, 0.55], [3.47, 9.78, 8.21], [5.34, 2.17, 6.3], [5.35, 1.16, 3.97], [2.79, 2.51, 8.35], [9.99, 0.95, 7.89], [7.17, 8.8, 3.77]], "O": [[2.66, 8.08, 4.45], [5.39, 2.71, 9.21], [7.61, 2.54, 8.33], [7.82, 6.91, 10.12], [2.35, 2.8, 2.88], [2.06, 0.15, 3.56], [3.5, 5.83, 4.84], [9.63, 6.06, 5.65], [5.97, 0.16, 1.09], [10.11, 8.32, 4.38], [6.19, 7.91, 1.52], [6.42, 0.32, 8.35], [5.34, 9.0, 6.07], [7.35, 4.46, 6.61], [4.65, 9.19, 2.72], [8.52, 6.61, 2.99], [3.1, 1.92, 0.69], [9.22, 9.02, 9.04], [8.0, 1.33, 2.89], [0.25, 3.35, 9.38], [1.49, 9.94, 0.11], [4.24, 8.49, 0.45], [1.96, 5.13, 7.78], [6.11, 7.82, 8.48], [7.01, 2.61, 1.21], [8.1, 1.57, 5.76], [3.07, 7.17, 6.63], [2.81, 0.95, 5.57], [4.95, 4.8, 6.92], [9.84, 9.18, 2.06], [8.97, 3.88, 4.04], [8.08, 8.1, 6.64], [8.86, 6.0, 8.3], [2.22, 7.46, 9.23], [10.01, 3.51, 6.87], [1.07, 5.15, 3.54], [4.05, 5.19, 9.55], [6.35, 6.49, 4.78], [1.74, 7.7, 1.91], [2.61, 3.59, 5.79], [8.95, 4.8, 0.35], [6.81, 5.04, 9.28], [3.56, 6.01, 2.04]], "Zr": [[4.07, 9.8, 4.51], [5.69, 6.6, 0.01]]}}, "density": {"method": "The volume that VASP's r²SCAN+rVV10 gave after the learned potential's quench.", "known_error": "It was 4% from the measured density (root mean square) in 45 oxide glasses and dense films.", "g_per_cm3": 3.1}, "thermal_conductivity": {"method": "Calculated by the harmonic theory of Allen and Feldman, in r²SCAN+rVV10 without spin, by our plane-wave PAW DFT code. That relaxed the cell's atoms again at its volume, to 0.003 eV/Å, and found its force constants by perturbation theory, at 500 eV and Γ. They were interpolated to 4×4×4 wavevectors, with the long-ranged forces of the Born charges. A mode's diffusivity sums its couplings to the others by the heat flux, and we gave that sum's delta function a Gaussian's standard deviation of 1.7 meV, which is four spacings of the lower half of the modes. The modes have Bose–Einstein statistics, and the structure is frozen at every temperature. Anharmonicity, the long free paths of sound waves, any electrons' heat and a film's interfaces are left out.", "known_error": "It usually reads low, and it failed its check on films. For about 55 bulk oxide glasses at room temperature, it gave a median 0.8 of the measured value, and 0.65 to 1.1 for eight in ten. About a quarter of those were measured as diffusivities, which we multiplied by our own heat capacities. For 19 oxide and nitride films the median was 0.8 too, but that range was 0.5 to 1.6, and it predicted the changes between one laboratory's films no better than assuming none. In–Zn and In–Ga–Zn oxides read 0.45 to 0.75, and no oxide of Hf or Zr could be checked. Other temperatures are nearly unchecked, and the cold values can be much lower still, as Si₃N₄'s was at 100 K.", "at_300_k_w_per_m_k": 1.28, "along_x_y_and_z_at_300_k_w_per_m_k": [1.26, 1.26, 1.32], "by_temperature_w_per_m_k": {"100 K": 0.526, "150 K": 0.81, "200 K": 1.02, "250 K": 1.17, "300 K": 1.28, "400 K": 1.42, "500 K": 1.51, "600 K": 1.56}}, "dielectric_response": {"method": "Perturbation theory in r²SCAN+rVV10 by our DFT code, on a shifted 2×2×2 mesh, with the ions' part from the harmonic modes at Γ. One soft mode can dominate that part in a cell.", "known_error": "These weren't themselves checked against measurements. In 356 oxide cells both constants were a median 2% above those of a method in VASP, whose static constant erred by about 25% against measured oxides. That one was 1.6 to 1.8 times too high for five of nine films with much La or Zr, and only 0.4 to 0.6 of the four highest measured constants, those of Nb₂O₅, SrTa₂O₆, LaLuO₃ and a bismuth borate.", "electronic_dielectric_constant": 3.18, "static_dielectric_constant": 9.05, "mean_born_charges_e": {"Al": 2.77, "B": 2.14, "N": -2.19, "O": -1.92, "Zr": 4.67}}, "run_times": ["r²SCAN+rVV10 relaxation, perturbation theory with a field and Allen–Feldman sums in our DFT code (97 atoms): 357 s on 16 vCPUs (AMD EPYC)."]}